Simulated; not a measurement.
{"formula": "Ti3InC", "space_group": "Pm-3m", "property": "surface energy and work function", "of": {"face": "(1 0 0)", "terminations": ["Ti2C, with TiIn at 2.12 Å beneath it as cut", "TiIn, with Ti2C at 2.12 Å beneath it as cut"]}, "method": {"name": "r²SCAN on a slab", "program": "dft", "known_error": "In our r²SCAN tests, work functions were 0.2 eV too low on average and up to 0.7 (37 faces of 16 crystals), and five elements' mean surface energies within 21% of measurement; compounds' are untested."}, "notes": ["The surface stress is rough: in our test on one face of a metal, it went from 0.8 to 1.9 N/m with the mesh and the thickness.", "The cut breaks 22.3 Ti–In (2.99 Å), 22.3 Ti–Ti (2.99 Å) and 5.6 Ti–C (2.12 Å) bonds per nm², for the two new faces together.", "The slab's two sides differ, so its energy and stress are their means, and any pair of numbers is in the order of the terminations.", "The slab is bare and stoichiometric. A learned potential (PET-OMat) chose its cut and starting positions, from which r²SCAN relaxed it, with its middle held. A reconstruction may have been missed, and no other thickness was tried."], "structure": {"cell": {"a": 4.232}, "sites": [["Ti", "3c", 0, 0.5, 0.5], ["In", "1a", 0, 0, 0], ["C", "1b", 0.5, 0.5, 0.5]], "relaxed_in": "r²SCAN", "starting_structure": "a calculated one from the Materials Project", "slab": {"atoms": 20, "thickness_A": 16.9, "surface_cell": {"a": 4.23, "b": 4.23, "gamma": 90.0}}}, "values": {"mean_surface_energy_J_per_m2": 1.98, "work_function_eV": [4.19, 4.0], "mean_tensile_surface_stress_averaged_over_directions_N_per_m": 2.3, "outer_atoms_move_out_from_slab_middle_A": [{"Ti": -0.1, "C": 0.14}, {"Ti": -0.07, "In": 0.0}]}, "ground_state": {"method": "r²SCAN", "program": "dft", "energy_above_hull_meV_per_atom": 0, "magnetic_order": "none"}, "run_times": {"this_property": ["The learned potential PET-OMat, first guess at the structure, which DFT may not use (5 atoms): 12 s on 4 vCPUs (AMD EPYC).", "The learned potential PET-OMat, screening and relaxations of candidate slabs, 3 runs (at most 112 atoms): from 28 s (1 face) to 75 s (7 faces) on 16 vCPUs, summing to 2.3 min.", "r²SCAN relaxation in a fixed cell, 5 runs (cell with vacuum): from 18 s (20 atoms, 81 k-points, 5 steps) to 2.1 min (60 atoms, 28 k-points, 6 steps) on 16 vCPUs (AMD EPYC), summing to 4.7 min.", "r²SCAN single point, 7 runs: from 13 s (20 atoms, 169 k-points, cell with vacuum) to 1.8 min (60 atoms, 60 k-points, cell with vacuum) on 16 vCPUs (AMD EPYC), summing to 5.1 min.", "r²SCAN single point, 3 runs (5 atoms): from 12 s (2,704 k-points) to 31 s (2,860 k-points) on 4 vCPUs (AMD EPYC), summing to 73 s.", "Together these used 3.3 vCPU-hours.", "These runs were for 5 cuts of its faces together."]}}